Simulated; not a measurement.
{"formula": "La7Sb", "space_group": "Fm-3m", "property": "electric field gradients and quadrupole couplings", "method": {"name": "r²SCAN", "program": "dft", "known_error": "In our tests on 74 crystals, 83 quadrupole couplings of various elements lay typically 10% from the measured ones, and within 25% four times in five, though small ones can be far off."}, "notes": ["The gradients are for atoms at rest. Vzz is the tensor's principal value of largest size. A coupling is the size of eQVzz/h, for the isotope's tabulated quadrupole moment Q (Stone, IAEA, INDC(NDS)-0833, 2021). A site's number counts its element's sites in the structure's order.", "Spin–orbit coupling is left out, which can move the gradients at and beside Sb. In our tests it moved some heavy elements' by next to nothing, and Bi's in Bi₂Se₃ by over half."], "structure": {"cell": {"a": 10.218}, "sites": [["La", "4a", 0, 0, 0], ["La", "24d", 0, 0.25, 0.25], ["Sb", "4b", 0.5, 0.5, 0.5]], "relaxed_in": "r²SCAN", "starting_structure": "a calculated one from the Alexandria database"}, "values": {"sites": {"La1": {"Vzz_1e21_V_per_m2": 0.0}, "La2": {"Vzz_1e21_V_per_m2": -8.33, "asymmetry": 0.06, "Vzz_axis": "along ⟨110⟩ (towards a neighbouring Sb)", "isotope": "139La", "quadrupole_coupling_size_MHz": 41.5, "highest_NQR_line_MHz": 8.89}, "Sb": {"Vzz_1e21_V_per_m2": 0.0}}}, "ground_state": {"method": "r²SCAN", "program": "dft", "energy_above_hull_meV_per_atom": 83, "magnetic_order": "none"}, "run_times": {"this_property": ["r²SCAN single point with electric field gradients, 2 runs (8 atoms): 13 s (9×9×9 k-mesh) and 23 s (12×12×12 k-mesh) on 4 vCPUs (AMD EPYC)."]}}